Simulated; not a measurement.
{"formula": "MgSiO3", "space_group": "R-3", "property": "relaxed structure and ground state", "method": {"name": "RPBE", "program": "dft", "in_general": "The crystal is relaxed with density functional theory in a plane-wave PAW code, using RPBE, a GGA functional, with spin. DFT starts from a learned potential's guess (PET-MAD or PET-OMat) where that lies near the starting structure, and from the starting structure too where the guess goes far. A few collinear magnetic orders are tried wherever a moment survives, and the relaxation keeps the starting symmetry unless such an order lowers it. All this is at 0 K, for perfectly ordered crystals, without zero-point energy, spin–orbit coupling, a Hubbard U or long-range dispersion forces."}, "values": {"volume_Å3_per_atom": 9.29, "density_g_per_cm3": 3.59, "formation_energy_eV_per_atom": -2.484, "band_gap_eV": 5.63, "least_direct_gap_eV": 5.77, "magnetic_order": "none"}, "structure": {"cell": {"a": 4.818, "c": 13.869}, "sites": [["Mg", "6c", 0, 0, 0.1385], ["Si", "6c", 0, 0, 0.3416], ["O", "18f", 0.0111, 0.3819, 0.9268]], "relaxed_in": "RPBE", "starting_structure": "a calculated one from the Materials Project", "before_relaxation": {"space_group": "R-3", "cell": {"a": 4.787, "c": 13.729}, "sites": [["Mg", "6c", 0, 0, 0.1396], ["Si", "6c", 0, 0, 0.3421], ["O", "18f", 0.0114, 0.3815, 0.9265]]}}, "notes_on_the_results": {"notes": ["Relaxed MgSiO₃: space group R-3, 10 atoms in the primitive cell, 9.29 Å³ per atom, 3.59 g/cm³", "Neighbours: Mg has 6 O (3 at 2.03 and 3 at 2.24 Å) [MgO₆ octahedron, uneven bonds, angles 69 to 102°]. Si has 6 O (3 at 1.80 and 3 at 1.85 Å) [SiO₆ octahedron, angles 80 to 97°]. O has 2 Si at 1.80 and 1.85 Å and 2 Mg at 2.03 and 2.24 Å. The shortest Si–Si distance is 2.79 Å, Mg–Si 2.82 Å and Mg–Mg 2.89 Å.", "Formation energy: −2.484 eV per atom, from hcp Mg (space group P6_3/mmc), Si (space group Fd-3m) and O₂ molecules.", "Magnetism: no moments survive from a start with parallel spins.", "Band gap (RPBE): 5.63 eV, indirect, from a point near k = (0.12, 0.16, 0.06) to Γ. The least direct gap is 5.77 eV, at Γ. Here k is in the reciprocal axes of the conventional cell."]}, "run_times": {"this_calculation": ["RPBE single point, 2 runs (10 atoms): 5 s (432 k-points) and 6 s (100 k-points, spin-polarised) on 4 vCPUs (Intel Xeon).", "RPBE relaxation (10 atoms, 100 k-points, 9 steps): 17 s on 4 vCPUs (Intel Xeon).", "RPBE single point with band energies, 3 runs (10 atoms, 100 k-points): from 2 s (bands at 19 k-points) to 11 s (bands at 139 k-points) on 4 vCPUs, summing to 16 s.", "Together these used 2.9 vCPU-minutes."]}}